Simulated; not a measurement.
{"material": "AlN with Sc on 33.3% of the cation sites, with the dopants filling whole columns along c, stress-free", "series": ["AlN with 16 Sc on cation sites, in a cell of 48 formula units, stress-free: the dopants' arrangement changes", "AlN with n Sc on cation sites, in a cell of 48 formula units, with the dopants filling whole columns along c, stress-free: the number n changes"], "method": "Plane-wave PAW DFT in our DFT code, with static nuclei, in a neutral periodic cell of 48 formula units, Al32Sc16N48. Structures were searched with the learned potential PET-MAD, which also proposed the steps, and relaxed on r²SCAN+rVV10's forces at the k-point (¼, ¼, ¼). Values in r²SCAN, PBEsol and LDA are each relaxed again in that functional, on its own lattice, and HSE06's are single points on the r²SCAN+rVV10 structures. Energies, gaps and charges are taken on four k-points that include Γ, after a search for lower electronic states, which also tries spin in the main method, and in the others if the gap is narrow. A gap is between the last filled and the first empty level there, a defect's included. The smooth cutoff is centred at 570 eV, or 510 eV in HSE06. The cell's size and c/a are free, and it keeps its hexagonal or cubic shape. Coordinations are Hoppe's effective ones, with their weighted bond lengths. The layered structure is the wurtzite's own cell, relaxed with each column's mean buckling held at zero, so it needn't be a minimum. Rock salt and zinc blende have a quasi-random arrangement of their own. Two cells' levels are lined up by the mean electrostatic potential at their N atoms. There is no vibrational, surface or interface energy.", "known_errors": ["The checks against measurements give mean differences, for r²SCAN+rVV10 unless another method is named. Our marks were set beforehand. A value's is in brackets, and changes between compositions or stresses have to be within 50% of their size, with 80% going the right way.", "The lattice constant a, against AlScN and GaScN films: 0.8% off on 13 values (mark 1%); the changes are 31% off; 9 of 9 go the right way. This met our marks.", "The ratio c/a, against AlScN, AlBN, GaScN and ZnMgO films: 0.9% off on 20 values (mark 1.5%); the changes are 33% off; 12 of 12 go the right way. This met our marks.", "The HSE06 gap, against AlScN, AlBN, AlYN and ZnMgO films: 12% off on 13 values (mark 10%); the changes are 39% off; 7 of 8 go the right way. This missed our marks.", "The dopant's share past which rock salt is lower than wurtzite, against where it first appears in films: 33% off on 4 values (mark 25%). This missed our marks. It's 49% against 35 to 40% in AlScN, 37% against 58% in ZnMgO, and 19% against 30% in AlCrN.", "Other dopants weren't checked, nor the effects of vacancies or strain.", "VASP's r²SCAN+rVV10 differs by 1% on 7 energies (of 339 meV per formula unit on average).", "In undoped crystals, on 33 energies (of 350 meV per formula unit on average), the differences from the RPA are 3% for r²SCAN+rVV10, 5% for r²SCAN, 9% for PBEsol, 6% for LDA and 4% for HSE06.", "A doped cell's stress-free phases are searched twice, the second time harder. So a lower form may remain.", "Another quasi-random arrangement of the dopants changed 36 energies between phases by 5% on average, and 27 meV per formula unit at most."], "energy_over_the_wurtzite_phase_meV_per_formula_unit": {"layered hexagonal (held flat)": {"r²SCAN+rVV10": 108.5, "r²SCAN": 119.1, "PBEsol": 70.1, "LDA": 62.2, "HSE06": 104.1, "methods_agree_on_the_sign": "yes"}, "rock salt": {"r²SCAN+rVV10": 117.7, "r²SCAN": 163.4, "PBEsol": 39.5, "LDA": 16.3, "HSE06": 124.7, "methods_agree_on_the_sign": "yes"}, "zinc blende": {"r²SCAN+rVV10": 119.3, "r²SCAN": 118.1, "PBEsol": 112.0, "LDA": 116.2, "HSE06": 122.6, "methods_agree_on_the_sign": "yes"}}, "lowest_of_these": {"r²SCAN+rVV10": "wurtzite", "r²SCAN": "wurtzite", "PBEsol": "wurtzite", "LDA": "wurtzite", "HSE06": "wurtzite"}, "changes": {"from": "AlN with Sc on 33.3% of the cation sites, stress-free", "the wurtzite phase's own energy, in meV per formula unit": {"r²SCAN+rVV10": -15.7, "r²SCAN": -15.9, "PBEsol": -13.1, "LDA": -13.1, "HSE06": -15.7, "methods_agree_on_the_sign": "yes"}, "the layered hexagonal (held flat) phase's energy over the wurtzite phase's, in meV per formula unit": {"r²SCAN+rVV10": 32.9, "r²SCAN": 32.8, "PBEsol": 29.4, "LDA": 31.2, "HSE06": 30.0, "methods_agree_on_the_sign": "yes"}, "the rock salt phase's energy over the wurtzite phase's, in meV per formula unit": {"r²SCAN+rVV10": 15.8, "r²SCAN": 16.0, "PBEsol": 13.1, "LDA": 13.0, "HSE06": 15.7, "methods_agree_on_the_sign": "yes"}, "the zinc blende phase's energy over the wurtzite phase's, in meV per formula unit": {"r²SCAN+rVV10": 15.7, "r²SCAN": 16.0, "PBEsol": 13.1, "LDA": 13.0, "HSE06": 15.7, "methods_agree_on_the_sign": "yes"}, "the wurtzite phase's gap, in eV": {"r²SCAN+rVV10": -0.02, "r²SCAN": -0.03, "PBEsol": 0.02, "LDA": 0.03, "HSE06": -0.02, "methods_agree_on_the_sign": "too close to tell"}, "the wurtzite phase's last filled and first empty levels, in eV": {"HSE06": [-0.04, -0.06]}}, "phases": {"wurtzite": {"search": "PET-MAD relaxed 51 starts, of which 51 kept this phase, and r²SCAN+rVV10 refined 2.", "r²SCAN+rVV10": {"a_A": 3.259, "c_A": 5.005, "c_over_a": 1.536, "mean_u": 0.3943, "least_and_most_buckling_of_a_column_A": [0.35, 0.63], "volume_per_cation_site_A3": 23.02, "by_element": {"Al": {"coordination": 4.0, "bond_A": 1.904, "bader_charge_e": 2.49}, "Sc": {"coordination": 4.0, "bond_A": 2.077, "bader_charge_e": 1.89}, "N": {"coordination": 3.8, "bond_A": 1.944, "bader_charge_e": -2.29}}}, "r²SCAN": {"a_A": 3.262, "c_A": 5.023}, "PBEsol": {"a_A": 3.265, "c_A": 4.992}, "LDA": {"a_A": 3.241, "c_A": 4.94}, "gap_eV": {"r²SCAN+rVV10": 3.68, "r²SCAN": 3.72, "PBEsol": 3.21, "LDA": 3.17, "HSE06": 4.56}}, "layered hexagonal (held flat)": {"r²SCAN+rVV10": {"a_A": 3.419, "c_A": 4.318, "c_over_a": 1.263, "mean_u": 0.5, "least_and_most_buckling_of_a_column_A": [0.0, 0.0], "volume_per_cation_site_A3": 21.86, "by_element": {"Al": {"coordination": 4.4, "bond_A": 1.973, "bader_charge_e": 2.51}, "Sc": {"coordination": 4.9, "bond_A": 2.105, "bader_charge_e": 1.89}, "N": {"coordination": 4.5, "bond_A": 2.013, "bader_charge_e": -2.3}}}, "r²SCAN": {"a_A": 3.424, "c_A": 4.325}, "PBEsol": {"a_A": 3.424, "c_A": 4.307}, "LDA": {"a_A": 3.397, "c_A": 4.267}, "gap_eV": {"r²SCAN+rVV10": 1.74, "r²SCAN": 1.75, "PBEsol": 1.34, "LDA": 1.27, "HSE06": 2.57}, "last_filled_and_first_empty_levels'_shifts_from_the_wurtzite_phase_eV": {"HSE06": [1.45, -0.55]}}, "rock salt": {"search": "PET-MAD relaxed 51 starts, of which 51 kept this phase, and r²SCAN+rVV10 refined 2.", "r²SCAN+rVV10": {"a_A": 4.212, "volume_per_cation_site_A3": 18.68, "by_element": {"Al": {"coordination": 5.9, "bond_A": 2.068, "bader_charge_e": 2.52}, "Sc": {"coordination": 5.9, "bond_A": 2.161, "bader_charge_e": 1.89}, "N": {"coordination": 5.8, "bond_A": 2.095, "bader_charge_e": -2.31}}}, "r²SCAN": {"a_A": 4.218}, "PBEsol": {"a_A": 4.211}, "LDA": {"a_A": 4.176}, "gap_eV": {"r²SCAN+rVV10": 1.71, "r²SCAN": 1.73, "PBEsol": 1.22, "LDA": 1.15, "HSE06": 2.5}, "last_filled_and_first_empty_levels'_shifts_from_the_wurtzite_phase_eV": {"HSE06": [1.18, -0.88]}}, "zinc blende": {"search": "PET-MAD relaxed 51 starts, of which 51 kept this phase, and r²SCAN+rVV10 refined 2.", "r²SCAN+rVV10": {"a_A": 4.531, "volume_per_cation_site_A3": 23.25, "by_element": {"Al": {"coordination": 4.0, "bond_A": 1.91, "bader_charge_e": 2.48}, "Sc": {"coordination": 4.0, "bond_A": 2.073, "bader_charge_e": 1.86}, "N": {"coordination": 3.8, "bond_A": 1.949, "bader_charge_e": -2.28}}}, "r²SCAN": {"a_A": 4.537}, "PBEsol": {"a_A": 4.532}, "LDA": {"a_A": 4.495}, "gap_eV": {"r²SCAN+rVV10": 3.29, "r²SCAN": 3.32, "PBEsol": 2.8, "LDA": 2.8, "HSE06": 4.07}, "last_filled_and_first_empty_levels'_shifts_from_the_wurtzite_phase_eV": {"HSE06": [-0.15, -0.64]}}}, "r²SCAN+rVV10_structure_of_the_wurtzite_phase": {"cell_A": [[9.778, 0.0, 0.0], [0.0, 11.291, 0.0], [0.0, 0.0, 10.01]], "fractional_positions": {"Al": "0.9992 0.9992 0.0013; 0.1542 0.2487 0.0009; 0.9996 0.1621 0.2514; 0.1587 0.4118 0.2522; 0.9992 0.9992 0.5013; 0.1542 0.2487 0.5009; 0.9996 0.1621 0.7514; 0.1587 0.4118 0.7522; 0.9993 0.5015 0.0025; 0.1565 0.7542 0.0022; 0.0040 0.6702 0.2510; 0.1579 0.9192 0.2520; 0.9993 0.5015 0.5025; 0.1565 0.7542 0.5022; 0.0040 0.6702 0.7510; 0.1579 0.9192 0.7520; 0.3237 0.1658 0.2522; 0.3237 0.1658 0.7522; 0.5010 0.7536 0.0030; 0.4993 0.9222 0.2526; 0.5010 0.7536 0.5030; 0.4993 0.9222 0.7526; 0.8393 0.2472 0.0024; 0.6740 0.1589 0.2522; 0.8393 0.2472 0.5024; 0.6740 0.1589 0.7522; 0.6742 0.5046 0.0049; 0.8445 0.7493 0.0022; 0.8446 0.9163 0.2519; 0.6742 0.5046 0.5049; 0.8445 0.7493 0.5022; 0.8446 0.9163 0.7519", "Sc": "0.3251 0.9975 0.9946; 0.5022 0.2453 0.9950; 0.5026 0.4127 0.2469; 0.3251 0.9975 0.4946; 0.5022 0.2453 0.4950; 0.5026 0.4127 0.7469; 0.3226 0.4995 0.9956; 0.3272 0.6759 0.2447; 0.3226 0.4995 0.4956; 0.3272 0.6759 0.7447; 0.6765 0.9941 0.9954; 0.8416 0.4130 0.2466; 0.6765 0.9941 0.4954; 0.8416 0.4130 0.7466; 0.6724 0.6774 0.2461; 0.6724 0.6774 0.7461", "N": "0.0009 0.0030 0.1917; 0.1597 0.2486 0.1922; 0.9977 0.1622 0.4425; 0.1452 0.4073 0.4404; 0.0009 0.0030 0.6917; 0.1597 0.2486 0.6922; 0.9977 0.1622 0.9425; 0.1452 0.4073 0.9404; 0.0135 0.5099 0.1909; 0.1520 0.7621 0.1906; 0.0018 0.6627 0.4419; 0.1497 0.9113 0.4403; 0.0135 0.5099 0.6909; 0.1520 0.7621 0.6906; 0.0018 0.6627 0.9419; 0.1496 0.9113 0.9403; 0.3272 0.0004 0.2100; 0.5006 0.2301 0.2074; 0.3145 0.1748 0.4406; 0.5117 0.4246 0.4587; 0.3272 0.0004 0.7100; 0.5006 0.2301 0.7074; 0.3145 0.1748 0.9406; 0.5117 0.4246 0.9587; 0.3197 0.4937 0.2085; 0.4992 0.7670 0.1896; 0.3287 0.6809 0.4596; 0.5006 0.9093 0.4397; 0.3197 0.4937 0.7085; 0.4992 0.7670 0.6896; 0.3288 0.6809 0.9596; 0.5005 0.9093 0.9397; 0.6727 0.9948 0.2099; 0.8358 0.2344 0.1908; 0.6838 0.1694 0.4396; 0.8359 0.4162 0.4615; 0.6727 0.9948 0.7099; 0.8358 0.2344 0.6908; 0.6838 0.1694 0.9396; 0.8359 0.4162 0.9615; 0.6722 0.5037 0.1931; 0.8520 0.7583 0.1906; 0.6719 0.6710 0.4611; 0.8512 0.9069 0.4403; 0.6722 0.5037 0.6931; 0.8520 0.7583 0.6905; 0.6719 0.6710 0.9611; 0.8512 0.9069 0.9403"}}, "run_times": ["one phase's search with PET-MAD, and its r²SCAN+rVV10 relaxations in our DFT code, 4 runs (96 atoms): 112 to 153 s each on 8 vCPUs (AMD EPYC).", "one phase's search with PET-MAD, and its r²SCAN+rVV10 relaxations in our DFT code, 2 runs (96 atoms): 136 to 164 s each on 4 vCPUs (AMD EPYC).", "one route's r²SCAN+rVV10 relaxations and elastic bands in our DFT code, with starts and steps from PET-MAD (96 atoms): 732 s on 8 vCPUs (Intel Xeon).", "r²SCAN+rVV10 single points in our DFT code, with a search for lower electronic states and Bader charges (96 atoms): 920 s on 8 vCPUs (Intel Xeon).", "the phases, bands and saddle relaxed again in r²SCAN, in our DFT code, with steps from PET-MAD (96 atoms): 752 s on 8 vCPUs (Intel Xeon).", "r²SCAN single points in our DFT code, with a search for lower electronic states (96 atoms): 262 s on 8 vCPUs (AMD EPYC).", "the phases, bands and saddle relaxed again in PBEsol, in our DFT code, with steps from PET-MAD (96 atoms): 419 s on 8 vCPUs (Intel Xeon).", "PBEsol single points in our DFT code, with a search for lower electronic states (96 atoms): 80 s on 8 vCPUs (Intel Xeon).", "the phases, bands and saddle relaxed again in LDA, in our DFT code, with steps from PET-MAD (96 atoms): 470 s on 8 vCPUs (AMD EPYC).", "LDA single points in our DFT code, with a search for lower electronic states (96 atoms): 51 s on 8 vCPUs (AMD EPYC).", "HSE06 single points in our DFT code, with a search for lower electronic states (96 atoms): 2,041 s on 16 vCPUs (Intel Xeon)."]}